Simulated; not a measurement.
{"formula": "CuFe5O8", "space_group": "F-43m", "property": "magnetocrystalline anisotropy and orbital moments", "method": {"name": "r²SCAN with spin–orbit coupling, by second variation with a local stand-in for r²SCAN's exchange–correlation kernel in the spins' response", "program": "dft", "known_error": "On insulators with first-row d³ or high-spin d⁵ ions in our tests, it missed the measured anisotropy by up to 0.35 meV per magnetic atom."}, "notes": ["The finest k-mesh has 343 points, with 91 empty bands and a smearing of 0.1 eV.", "The remaining notes are on the crystal's structure and ground state.", "r²SCAN binds monovalent Cu in oxides too weakly against divalent Cu and the metal, by about 0.1 eV for each Cu atom in our test against measurement. So it makes Cu₂O unstable against CuO and Cu, though the real one is stable.", "r²SCAN+U can choose the wrong magnetic order, or give one to a crystal that really has none."], "caution": "Some of these results are doubtful; see the notes after them.", "structure": {"cell": {"a": 8.433}, "sites": [["Cu", "4a", 0, 0, 0], ["Fe", "4c", 0.25, 0.25, 0.25], ["Fe", "16e", 0.6276, 0.6276, 0.6276], ["O", "16e", 0.3813, 0.3813, 0.3813], ["O", "16e", 0.8644, 0.8644, 0.8644]], "relaxed_in": "r²SCAN+U (U = 2.5 eV on Fe)", "starting_structure": "a calculated one from the Alexandria database"}, "values": {"anisotropy_constant_MJ_per_m3": null}, "ground_state": {"method": "r²SCAN+U", "program": "dft", "energy_above_hull_meV_per_atom": 56, "magnetic_order": "ferrimagnetic"}, "notes_on_the_results": {"notes": ["None of the figures below is given as a value, since r²SCAN loses the gap that the crystal has in its ground state.", "Spin–orbit coupling is added to the collinear state by second variation. In r²SCAN the spin moments within atomic spheres are Cu 0.44, Fe1 −3.62, Fe2 3.82, O1 0.09, O2 0.41 μB. This calculation leaves out the U, so its moments and gap differ from the ground state's. The net spin moment gives μ₀M = 1.17 T.", "Orbital moments within atomic spheres, in second variation, with the spins along a, and positive where parallel to the atom's spin: Cu 0.063; Fe1 0.016; Fe2 0.019 μB.", "In the calculated order, spins are parallel out to 3.04 Å, and opposed in all of the Fe1–Fe2 pairs at 3.50 Å and in all of the Cu–Fe1 pairs at 3.65 Å. An element's sites are numbered as they come in the structure. The real crystal's pattern can be another.", "The remaining notes are on the crystal's structure and ground state.", "Learned potentials relaxed some other structures of this formula and put them higher, and DFT didn't calculate them, so one may still be lower.", "The crystal has moments on Cu, which has no U, and in our tests on such compounds so narrow a gap in r²SCAN+U was typically a seventh of HSE06's."]}, "run_times": {"this_property": ["r²SCAN single point with force-theorem magnetic anisotropy, 2 runs (14 atoms, spin-polarised): 50 s (5×5×5 k-mesh) and 86 s (7×7×7 k-mesh) on 4 vCPUs (AMD EPYC)."]}}